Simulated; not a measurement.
{"material": "amorphous Al₀.₈Ta₀.₂O₁.₇ on Si", "family": "amorphous insulators on silicon, germanium and other cubic channels", "design": {"channel": "Si", "host": "Al", "guest": "Ta", "share": 0.2, "nitrogen": 0}, "what": "one periodic stack of amorphous Al₀.₈Ta₀.₂O₁.₇ and Si(001), with two interfaces", "formula": "Al40Ta10O101Si88", "method": "A stack is periodic, with two abrupt interfaces on Si(001), and has no native oxide, interlayer, hydrogen or fixed charge. The insulator has just enough extra anions to take the electrons of the faces' cut bonds. The insulator was melted and quenched between the faces by the learned potential PET-MAD, with every mass set to 25 u, under restraints that keep the channel whole, its back bonds free of anions, the anions apart and the film unpolarised. Then r²SCAN relaxed it for up to about eight steps at one k-point, with the channel's inner planes held, and lined up the two sides by the potentials at their atoms. The insulator's edges are medians over 6 cells of the glass alone, which PET-MAD quenched and r²SCAN relaxed. They are from PBE0 with 1/ε∞ of exact exchange, in one snapshot of PET-MAD's zero-point and 300 K vibrations. The channel's edges are HSE06's at r²SCAN's lattice, with the valence edge raised as spin–orbit coupling raises r²SCAN's. The code is our DFT code, but for the channel's lattice and spin–orbit shift and the glass's ε∞, which are VASP's.", "check_against_measurements": {"summary": "This method failed its check, against internal photoemission from one group on 12 channels and photoemission from seven groups on silicon. Between channels, a change in the insulator's conduction edge over the channel's valence edge was 0.68 eV off (root mean square), where 0.5 was allowed and predicting no change gives 0.70. A change of insulator was 0.69 eV off for electrons, against 0.64, and 0.87 for holes, against 0.92. Without silica, both were about twice as far off as predicting no change. Against internal photoemission, the conduction edges of insulators other than silica lay 0.5 eV too low on silicon, on average, and 0.5 eV too high on germanium. Barriers for holes were 0.7 eV too high on average, and Al₂O₃'s and HfO₂'s on silicon 0.9 to 2.3 eV too high. Nine of the alloy channels weren't compared, SiGe among them. The channel's gap, which the barrier for electrons subtracts, is unchecked, as are the density, the permittivity and the bonds.", "properties": {}}, "caveats": ["The potential feels no long-range field, and it sets where the ions near the interface end up, and so the interface's dipole. Melting eight pairs again in r²SCAN moved their mean barriers by up to 0.7 eV, and the standard errors leave that out.", "A stack has a gap if r²SCAN gives it over 0.3 eV at its one k-point. The others are averaged in, and the mean is unsound if they are the majority.", "By our own rule, a cell is partly crystallised if its cations' strongest Bragg peak is over half a perfect crystal's. Glassy ones have 0.15 to 0.4 of it, and some lie between.", "The hybrid's gaps of these glasses can miss those of real films by about 2 eV either way. Silica's is 9.9 eV against a measured 8.9 (Afanas'ev and Stesmans, 2000)."], "why_null": "On silicon, melts by this potential put the conduction edges of Al₂O₃, AlN and ZrO₂ 0.9 to 1.7 eV below those from internal photoemission, so such melts' barriers are left null where the cations are mostly Al or mostly Zr.", "against_photoemission": "This very pair wasn't compared. In the check's Al₂O₃ on Si, the insulator's conduction edge over the channel's valence edge is 1.37 eV below the median of 4 series of measurements (whose values span 0.6 eV), and the barrier for holes is 1.87 eV above the median of 6 series of measurements (whose values span 1.0 eV). This design may miss by another amount.", "this_stack": {"electron_barrier_ev": null, "hole_barrier_ev": null, "r2scan_gap_at_one_k_point_ev": 0.216}, "mean_of_all_stacks": {"electron_barrier_ev": null, "hole_barrier_ev": null, "percent_with_a_gap": 60.0}, "partly_crystallised": false, "strongest_bragg_peak_of_the_cations": 0.223, "mean_atom_of_the_channel_faces": {"bonds_to_insulator_anions": 2.0, "bonds_to_insulator_cations": 0.0, "bonds_along_the_face": 0.0, "share_with_under_four_bonds": 0.0}, "largest_force_left_ev_angstrom": 0.087, "quench_ps": 13.8, "structure_from_learned_potential": {"lattice_angstrom": [[10.88, 0.0, 0.0], [0.0, 10.88, 0.0], [0.0, 0.0, 31.977]], "sites_fractional": [["Si", 0.9846, 0.9806, 0.4201], ["Si", 0.28, 0.2813, 0.4296], ["Si", 0.0269, 0.5305, 0.4282], ["Si", 0.2327, 0.7404, 0.4299], ["Si", 0.5158, 0.0379, 0.4242], ["Si", 0.7315, 0.2344, 0.4212], ["Si", 0.4963, 0.4832, 0.4243], ["Si", 0.775, 0.7822, 0.4328], ["Si", 0.1295, 0.382, 0.3866], ["Si", 0.3725, 0.1366, 0.3819], ["Si", 0.1279, 0.8698, 0.3815], ["Si", 0.3797, 0.6319, 0.3871], ["Si", 0.625, 0.3743, 0.3785], ["Si", 0.8773, 0.1275, 0.3814], ["Si", 0.6245, 0.8784, 0.3879], ["Si", 0.8763, 0.6333, 0.3872], ["Si", 0.0057, 0.2555, 0.3418], ["Si", 0.2508, 0.0021, 0.341], ["Si", 0.9984, 0.7488, 0.3401], ["Si", 0.2554, 0.504, 0.3423], ["Si", 0.4993, 0.2511, 0.3377], ["Si", 0.7481, 0.9995, 0.3411], ["Si", 0.5026, 0.7535, 0.3428], ["Si", 0.7551, 0.5059, 0.3416], ["Si", 0.125, 0.125, 0.2977], ["Si", 0.375, 0.375, 0.2977], ["Si", 0.125, 0.625, 0.2977], ["Si", 0.375, 0.875, 0.2977], ["Si", 0.625, 0.125, 0.2977], ["Si", 0.875, 0.375, 0.2977], ["Si", 0.625, 0.625, 0.2977], ["Si", 0.875, 0.875, 0.2977], ["Si", 0.0, 0.0, 0.2552], ["Si", 0.25, 0.25, 0.2552], ["Si", 0.0, 0.5, 0.2552], ["Si", 0.25, 0.75, 0.2552], ["Si", 0.5, 0.0, 0.2552], ["Si", 0.75, 0.25, 0.2552], ["Si", 0.5, 0.5, 0.2552], ["Si", 0.75, 0.75, 0.2552], ["Si", 0.125, 0.375, 0.2126], ["Si", 0.375, 0.125, 0.2126], ["Si", 0.125, 0.875, 0.2126], ["Si", 0.375, 0.625, 0.2126], ["Si", 0.625, 0.375, 0.2126], ["Si", 0.875, 0.125, 0.2126], ["Si", 0.625, 0.875, 0.2126], ["Si", 0.875, 0.625, 0.2126], ["Si", 0.0, 0.25, 0.1701], ["Si", 0.25, 0.0, 0.1701], ["Si", 0.0, 0.75, 0.1701], ["Si", 0.25, 0.5, 0.1701], ["Si", 0.5, 0.25, 0.1701], ["Si", 0.75, 0.0, 0.1701], ["Si", 0.5, 0.75, 0.1701], ["Si", 0.75, 0.5, 0.1701], ["Si", 0.125, 0.125, 0.1276], ["Si", 0.375, 0.375, 0.1276], ["Si", 0.125, 0.625, 0.1276], ["Si", 0.375, 0.875, 0.1276], ["Si", 0.625, 0.125, 0.1276], ["Si", 0.875, 0.375, 0.1276], ["Si", 0.625, 0.625, 0.1276], ["Si", 0.875, 0.875, 0.1276], ["Si", 0.9974, 0.0012, 0.0861], ["Si", 0.254, 0.2471, 0.0835], ["Si", 0.0018, 0.4967, 0.0822], ["Si", 0.2511, 0.7478, 0.0852], ["Si", 0.5017, 0.9997, 0.0846], ["Si", 0.7519, 0.2491, 0.0843], ["Si", 0.4994, 0.5, 0.0864], ["Si", 0.7612, 0.7411, 0.0851], ["Si", 0.1287, 0.3705, 0.0396], ["Si", 0.3831, 0.1236, 0.0393], ["Si", 0.1187, 0.8696, 0.0456], ["Si", 0.3757, 0.6223, 0.0429], ["Si", 0.6239, 0.3764, 0.0446], ["Si", 0.8779, 0.1256, 0.0414], ["Si", 0.6379, 0.8747, 0.0471], ["Si", 0.8799, 0.6174, 0.0365], ["Si", 0.0292, 0.218, 0.9978], ["Si", 0.2296, 0.0062, 0.0054], ["Si", 0.9835, 0.7741, 0.9967], ["Si", 0.2731, 0.4795, 0.9986], ["Si", 0.4886, 0.2778, 0.9981], ["Si", 0.7705, 0.9799, 0.0008], ["Si", 0.5364, 0.7266, 0.0088], ["Si", 0.7244, 0.5085, 0.9971], ["O", 0.3737, 0.2893, 0.8894], ["Al", 0.7001, 0.481, 0.842], ["O", 0.359, 0.5292, 0.6041], ["O", 0.0198, 0.383, 0.6815], ["O", 0.4148, 0.3863, 0.8063], ["O", 0.55, 0.9488, 0.6076], ["O", 0.5179, 0.7643, 0.8863], ["Ta", 0.42, 0.9738, 0.7938], ["O", 0.0065, 0.992, 0.5388], ["O", 0.9286, 0.6285, 0.8056], ["Ta", 0.8752, 0.3156, 0.7107], ["Al", 0.1691, 0.314, 0.6861], ["Al", 0.9804, 0.5187, 0.8458], ["O", 0.6984, 0.8592, 0.658], ["Al", 0.9812, 0.7441, 0.8994], ["O", 0.0423, 0.8368, 0.8577], ["Al", 0.5646, 0.7227, 0.7669], ["Al", 0.6624, 0.3952, 0.4907], ["Al", 0.0602, 0.6057, 0.7749], ["O", 0.8249, 0.8761, 0.812], ["O", 0.4226, 0.7636, 0.6241], ["O", 0.4951, 0.8088, 0.9683], ["O", 0.9478, 0.7458, 0.5808], ["Al", 0.6967, 0.9895, 0.8157], ["Al", 0.9023, 0.8991, 0.5666], ["O", 0.8223, 0.7429, 0.8961], ["O", 0.5827, 0.4238, 0.5875], ["O", 0.2555, 0.9273, 0.7669], ["O", 0.1762, 0.1209, 0.8882], ["O", 0.0912, 0.4734, 0.8069], ["O", 0.7181, 0.0297, 0.9571], ["O", 0.4498, 0.2111, 0.6477], ["O", 0.0378, 0.7488, 0.9505], ["Al", 0.8283, 0.2564, 0.845], ["O", 0.744, 0.0968, 0.6031], ["O", 0.0754, 0.0136, 0.8141], ["Al", 0.8047, 0.7242, 0.7971], ["O", 0.624, 0.6423, 0.6602], ["O", 0.5722, 0.8706, 0.7987], ["O", 0.4316, 0.7898, 0.7393], ["Al", 0.3459, 0.2661, 0.7696], ["Al", 0.9433, 0.3985, 0.5153], ["O", 0.2756, 0.0374, 0.5259], ["O", 0.2079, 0.2411, 0.8034], ["O", 0.132, 0.1089, 0.9875], ["O", 0.7098, 0.2684, 0.7273], ["Ta", 0.5884, 0.7631, 0.6208], ["O", 0.5358, 0.099, 0.5436], ["O", 0.7301, 0.7384, 0.747], ["O", 0.2755, 0.6707, 0.6758], ["Al", 0.9354, 0.968, 0.8417], ["O", 0.0621, 0.5974, 0.8848], ["O", 0.7437, 0.9008, 0.5489], ["Al", 0.0225, 0.1591, 0.9074], ["Ta", 0.2529, 0.02, 0.7104], ["O", 0.3813, 0.3905, 0.4363], ["Al", 0.1625, 0.8672, 0.8174], ["Ta", 0.4375, 0.3788, 0.6131], ["O", 0.7427, 0.2209, 0.8933], ["Al", 0.3755, 0.9128, 0.5], ["O", 0.2278, 0.3403, 0.737], ["O", 0.3773, 0.3756, 0.9888], ["O", 0.2733, 0.9231, 0.9653], ["O", 0.0231, 0.4873, 0.5499], ["Al", 0.1125, 0.3441, 0.7759], ["Al", 0.9714, 0.5819, 0.5871], ["O", 0.8483, 0.9527, 0.7071], ["O", 0.0666, 0.0504, 0.4566], ["O", 0.9657, 0.294, 0.7598], ["O", 0.7712, 0.4414, 0.5298], ["O", 0.9146, 0.9391, 0.6225], ["O", 0.4257, 0.0213, 0.9091], ["O", 0.8506, 0.4322, 0.8569], ["O", 0.5004, 0.8399, 0.5229], ["O", 0.7002, 0.3356, 0.8114], ["Al", 0.6468, 0.0189, 0.5695], ["O", 0.8363, 0.5302, 0.6117], ["Al", 0.6797, 0.7798, 0.8757], ["O", 0.6333, 0.1263, 0.434], ["O", 0.8114, 0.4837, 0.7], ["O", 0.3658, 0.1027, 0.7486], ["O", 0.8203, 0.1005, 0.8238], ["O", 0.3367, 0.5498, 0.8703], ["Al", 0.4248, 0.4125, 0.8629], ["O", 0.2833, 0.817, 0.4695], ["O", 0.6271, 0.6224, 0.9889], ["O", 0.3711, 0.2807, 0.5679], ["Al", 0.439, 0.5163, 0.7739], ["O", 0.181, 0.8643, 0.6994], ["O", 0.2653, 0.3914, 0.653], ["O", 0.5855, 0.0935, 0.7918], ["O", 0.8844, 0.8863, 0.4414], ["O", 0.1523, 0.7339, 0.7839], ["O", 0.3617, 0.9729, 0.6656], ["O", 0.5612, 0.4001, 0.6695], ["O", 0.3306, 0.8468, 0.8311], ["Al", 0.757, 0.0577, 0.9059], ["O", 0.3709, 0.0857, 0.8327], ["O", 0.4697, 0.6429, 0.8075], ["Ta", 0.416, 0.1928, 0.5184], ["Al", 0.6576, 0.3369, 0.9221], ["Al", 0.3417, 0.1391, 0.8855], ["Al", 0.398, 0.7024, 0.8537], ["Al", 0.2164, 0.5966, 0.9063], ["O", 0.1545, 0.8351, 0.6188], ["O", 0.65, 0.6762, 0.57], ["Al", 0.2348, 0.548, 0.6392], ["O", 0.6209, 0.0932, 0.6789], ["O", 0.6977, 0.648, 0.8312], ["O", 0.7242, 0.7429, 0.4782], ["O", 0.5288, 0.3033, 0.5001], ["O", 0.7683, 0.3021, 0.4642], ["Ta", 0.1068, 0.1011, 0.5101], ["O", 0.4436, 0.0332, 0.4695], ["Al", 0.123, 0.1517, 0.8362], ["O", 0.4917, 0.2863, 0.7425], ["O", 0.5593, 0.2555, 0.9547], ["O", 0.5867, 0.4347, 0.8793], ["O", 0.2824, 0.7477, 0.9011], ["Al", 0.797, 0.8028, 0.6991], ["Ta", 0.2695, 0.7274, 0.7337], ["Al", 0.005, 0.799, 0.6317], ["O", 0.0213, 0.2462, 0.5181], ["O", 0.1605, 0.1492, 0.691], ["O", 0.9208, 0.0323, 0.896], ["O", 0.2249, 0.5353, 0.9552], ["O", 0.9656, 0.4611, 0.4662], ["O", 0.0569, 0.587, 0.723], ["O", 0.1297, 0.6354, 0.4427], ["Al", 0.4947, 0.0542, 0.6448], ["O", 0.6812, 0.95, 0.8717], ["O", 0.9863, 0.2472, 0.9501], ["Al", 0.6226, 0.2443, 0.7744], ["O", 0.7444, 0.4373, 0.9534], ["Al", 0.6432, 0.519, 0.6941], ["O", 0.875, 0.8764, 0.9908], ["Al", 0.2853, 0.8192, 0.646], ["Al", 0.6466, 0.7813, 0.5233], ["Ta", 0.3915, 0.8644, 0.9271], ["O", 0.9155, 0.721, 0.6727], ["Al", 0.7157, 0.5119, 0.5769], ["O", 0.0741, 0.5831, 0.6328], ["Al", 0.5617, 0.2503, 0.6912], ["Ta", 0.794, 0.0361, 0.6569], ["O", 0.263, 0.2248, 0.4779], ["O", 0.876, 0.1831, 0.6738], ["Al", 0.9657, 0.5591, 0.6775], ["O", 0.5851, 0.5135, 0.4637], ["O", 0.9956, 0.2374, 0.8569], ["O", 0.5691, 0.559, 0.7432], ["O", 0.3042, 0.5685, 0.7508]]}, "structure_after_r2scan": {"lattice_angstrom": [[10.88, 0.0, 0.0], [0.0, 10.88, 0.0], [0.0, 0.0, 31.977]], "sites_fractional": [["Si", 0.9804, 0.976, 0.4185], ["Si", 0.2783, 0.2811, 0.4275], ["Si", 0.0274, 0.5325, 0.4276], ["Si", 0.2359, 0.7383, 0.4296], ["Si", 0.5167, 0.04, 0.4235], ["Si", 0.7331, 0.2342, 0.4214], ["Si", 0.4947, 0.4807, 0.424], ["Si", 0.7715, 0.7797, 0.4298], ["Si", 0.1275, 0.3827, 0.3864], ["Si", 0.3723, 0.1361, 0.3816], ["Si", 0.1292, 0.8685, 0.3819], ["Si", 0.3805, 0.6305, 0.387], ["Si", 0.626, 0.3739, 0.379], ["Si", 0.8775, 0.1279, 0.3814], ["Si", 0.622, 0.879, 0.3872], ["Si", 0.8762, 0.6325, 0.3866], ["Si", 0.0056, 0.2553, 0.3413], ["Si", 0.2504, 0.0014, 0.3407], ["Si", 0.9989, 0.7487, 0.3399], ["Si", 0.2553, 0.5033, 0.3421], ["Si", 0.5, 0.2515, 0.3377], ["Si", 0.7477, 1.0, 0.3409], ["Si", 0.5017, 0.7527, 0.3422], ["Si", 0.7548, 0.505, 0.3412], ["Si", 0.125, 0.125, 0.2977], ["Si", 0.375, 0.375, 0.2977], ["Si", 0.125, 0.625, 0.2977], ["Si", 0.375, 0.875, 0.2977], ["Si", 0.625, 0.125, 0.2977], ["Si", 0.875, 0.375, 0.2977], ["Si", 0.625, 0.625, 0.2977], ["Si", 0.875, 0.875, 0.2977], ["Si", 0.0, 0.0, 0.2552], ["Si", 0.25, 0.25, 0.2552], ["Si", 0.0, 0.5, 0.2552], ["Si", 0.25, 0.75, 0.2552], ["Si", 0.5, 0.0, 0.2552], ["Si", 0.75, 0.25, 0.2552], ["Si", 0.5, 0.5, 0.2552], ["Si", 0.75, 0.75, 0.2552], ["Si", 0.125, 0.375, 0.2126], ["Si", 0.375, 0.125, 0.2126], ["Si", 0.125, 0.875, 0.2126], ["Si", 0.375, 0.625, 0.2126], ["Si", 0.625, 0.375, 0.2126], ["Si", 0.875, 0.125, 0.2126], ["Si", 0.625, 0.875, 0.2126], ["Si", 0.875, 0.625, 0.2126], ["Si", 0.0, 0.25, 0.1701], ["Si", 0.25, 0.0, 0.1701], ["Si", 0.0, 0.75, 0.1701], ["Si", 0.25, 0.5, 0.1701], ["Si", 0.5, 0.25, 0.1701], ["Si", 0.75, 0.0, 0.1701], ["Si", 0.5, 0.75, 0.1701], ["Si", 0.75, 0.5, 0.1701], ["Si", 0.125, 0.125, 0.1276], ["Si", 0.375, 0.375, 0.1276], ["Si", 0.125, 0.625, 0.1276], ["Si", 0.375, 0.875, 0.1276], ["Si", 0.625, 0.125, 0.1276], ["Si", 0.875, 0.375, 0.1276], ["Si", 0.625, 0.625, 0.1276], ["Si", 0.875, 0.875, 0.1276], ["Si", 0.9954, 0.0014, 0.0861], ["Si", 0.2523, 0.2471, 0.0836], ["Si", 0.9997, 0.4973, 0.082], ["Si", 0.2492, 0.7484, 0.085], ["Si", 0.5002, 0.0006, 0.0847], ["Si", 0.7496, 0.2508, 0.084], ["Si", 0.4979, 0.5012, 0.0856], ["Si", 0.7591, 0.7412, 0.085], ["Si", 0.1237, 0.3678, 0.0395], ["Si", 0.3798, 0.1228, 0.0389], ["Si", 0.1111, 0.8654, 0.0453], ["Si", 0.3711, 0.6227, 0.0415], ["Si", 0.6192, 0.3747, 0.043], ["Si", 0.8738, 0.1246, 0.0411], ["Si", 0.6333, 0.8733, 0.047], ["Si", 0.8738, 0.6146, 0.0355], ["Si", 0.0245, 0.215, 0.9973], ["Si", 0.2217, 0.0062, 0.0079], ["Si", 0.9742, 0.7711, 0.9959], ["Si", 0.2664, 0.4765, 0.999], ["Si", 0.4808, 0.2775, 0.9971], ["Si", 0.7663, 0.9775, 0.0016], ["Si", 0.532, 0.7271, 0.0079], ["Si", 0.7159, 0.5079, 0.9954], ["O", 0.3571, 0.274, 0.885], ["Al", 0.6787, 0.4635, 0.8353], ["O", 0.3482, 0.5246, 0.6057], ["O", 0.9944, 0.3677, 0.6752], ["O", 0.3866, 0.3766, 0.8038], ["O", 0.5236, 0.9301, 0.6061], ["O", 0.5001, 0.7537, 0.8857], ["Ta", 0.4021, 0.9541, 0.7918], ["O", 0.9977, 0.9869, 0.5385], ["O", 0.9158, 0.6234, 0.8051], ["Ta", 0.8524, 0.3057, 0.7064], ["Al", 0.1455, 0.3054, 0.6829], ["Al", 0.963, 0.5086, 0.8432], ["O", 0.6779, 0.8445, 0.6545], ["Al", 0.9591, 0.7312, 0.8985], ["O", 0.0192, 0.8256, 0.8571], ["Al", 0.5562, 0.698, 0.7735], ["Al", 0.6595, 0.3918, 0.4909], ["Al", 0.0393, 0.5924, 0.7706], ["O", 0.8019, 0.8636, 0.8127], ["O", 0.3988, 0.7498, 0.6215], ["O", 0.4938, 0.8112, 0.9663], ["O", 0.937, 0.7385, 0.5792], ["Al", 0.6757, 0.9762, 0.8166], ["Al", 0.8919, 0.8927, 0.5648], ["O", 0.7974, 0.7305, 0.8928], ["O", 0.5745, 0.417, 0.5892], ["O", 0.2358, 0.9155, 0.7643], ["O", 0.1578, 0.1095, 0.8853], ["O", 0.0707, 0.4611, 0.8037], ["O", 0.7074, 0.0275, 0.9584], ["O", 0.4296, 0.201, 0.6445], ["O", 0.0209, 0.7391, 0.9486], ["Al", 0.8101, 0.2457, 0.8429], ["O", 0.7093, 0.0683, 0.5987], ["O", 0.0529, 0.0004, 0.8126], ["Al", 0.789, 0.7126, 0.7945], ["O", 0.5987, 0.6277, 0.6578], ["O", 0.5537, 0.8541, 0.8028], ["O", 0.418, 0.7852, 0.7438], ["Al", 0.3248, 0.2538, 0.7673], ["Al", 0.9367, 0.3928, 0.513], ["O", 0.2676, 0.0335, 0.5238], ["O", 0.185, 0.2259, 0.7995], ["O", 0.1289, 0.1076, 0.9866], ["O", 0.6893, 0.2515, 0.7245], ["Ta", 0.5654, 0.749, 0.6185], ["O", 0.5058, 0.0966, 0.5482], ["O", 0.7126, 0.7319, 0.7445], ["O", 0.2617, 0.6665, 0.6771], ["Al", 0.9132, 0.9579, 0.8414], ["O", 0.0421, 0.5858, 0.8835], ["O", 0.7375, 0.8867, 0.5464], ["Al", 0.0077, 0.1521, 0.9062], ["Ta", 0.232, 0.0139, 0.7076], ["O", 0.38, 0.3885, 0.4366], ["Al", 0.1369, 0.8539, 0.8164], ["Ta", 0.4239, 0.3728, 0.6124], ["O", 0.7289, 0.2193, 0.8923], ["Al", 0.3753, 0.9166, 0.4999], ["O", 0.207, 0.3293, 0.734], ["O", 0.3722, 0.377, 0.9858], ["O", 0.2626, 0.917, 0.9679], ["O", 0.0146, 0.4763, 0.5497], ["Al", 0.0903, 0.3318, 0.7725], ["Al", 0.9668, 0.5766, 0.5853], ["O", 0.8256, 0.9466, 0.703], ["O", 0.0609, 0.0433, 0.4564], ["O", 0.946, 0.2797, 0.7549], ["O", 0.7654, 0.4378, 0.5311], ["O", 0.8997, 0.9333, 0.6204], ["O", 0.4046, 0.0059, 0.9061], ["O", 0.8308, 0.4221, 0.8515], ["O", 0.5116, 0.8574, 0.5259], ["O", 0.6806, 0.3147, 0.8085], ["Al", 0.6112, 0.9865, 0.5624], ["O", 0.8334, 0.525, 0.6137], ["Al", 0.6553, 0.7943, 0.8867], ["O", 0.6346, 0.1266, 0.4345], ["O", 0.7805, 0.4692, 0.6964], ["O", 0.3451, 0.0894, 0.7461], ["O", 0.8001, 0.0882, 0.8229], ["O", 0.314, 0.538, 0.8712], ["Al", 0.4041, 0.4029, 0.861], ["O", 0.295, 0.8106, 0.4695], ["O", 0.6222, 0.625, 0.9863], ["O", 0.3553, 0.2884, 0.5651], ["Al", 0.4055, 0.5101, 0.7731], ["O", 0.162, 0.8563, 0.6979], ["O", 0.2472, 0.3839, 0.6519], ["O", 0.5663, 0.0735, 0.7889], ["O", 0.8798, 0.8835, 0.4405], ["O", 0.1199, 0.7303, 0.7788], ["O", 0.3441, 0.9637, 0.6642], ["O", 0.5357, 0.3881, 0.6697], ["O", 0.3042, 0.8288, 0.8287], ["Al", 0.7432, 0.0611, 0.9078], ["O", 0.349, 0.0675, 0.8297], ["O", 0.4406, 0.6281, 0.8088], ["Ta", 0.4051, 0.1959, 0.5168], ["Al", 0.6431, 0.3375, 0.9202], ["Al", 0.3229, 0.1244, 0.8825], ["Al", 0.3756, 0.6913, 0.8551], ["Al", 0.1948, 0.5882, 0.9075], ["O", 0.1374, 0.8303, 0.6179], ["O", 0.6384, 0.6639, 0.5684], ["Al", 0.2221, 0.5419, 0.6404], ["O", 0.5975, 0.0809, 0.6762], ["O", 0.6718, 0.6149, 0.8136], ["O", 0.7169, 0.7352, 0.4747], ["O", 0.5292, 0.2952, 0.5003], ["O", 0.7696, 0.3018, 0.465], ["Ta", 0.0979, 0.0952, 0.5094], ["O", 0.4451, 0.0346, 0.4694], ["Al", 0.1027, 0.1389, 0.8337], ["O", 0.472, 0.2686, 0.7412], ["O", 0.5479, 0.2528, 0.9526], ["O", 0.5681, 0.4254, 0.8751], ["O", 0.2656, 0.738, 0.9018], ["Al", 0.7761, 0.7956, 0.6969], ["Ta", 0.2544, 0.73, 0.7348], ["Al", 0.9885, 0.7933, 0.6307], ["O", 0.0125, 0.2409, 0.5161], ["O", 0.1388, 0.1402, 0.687], ["O", 0.9035, 0.0267, 0.8952], ["O", 0.2081, 0.5294, 0.9562], ["O", 0.9631, 0.4655, 0.466], ["O", 0.0123, 0.56, 0.7204], ["O", 0.1313, 0.6354, 0.4432], ["Al", 0.4754, 0.0449, 0.6405], ["O", 0.6629, 0.9531, 0.8745], ["O", 0.9789, 0.2415, 0.9491], ["Al", 0.6043, 0.2244, 0.7714], ["O", 0.7306, 0.4404, 0.9501], ["Al", 0.6145, 0.5093, 0.694], ["O", 0.8693, 0.8761, 0.9874], ["Al", 0.2674, 0.8119, 0.6452], ["Al", 0.6466, 0.7684, 0.5211], ["Ta", 0.3719, 0.8555, 0.9292], ["O", 0.8963, 0.7152, 0.6704], ["Al", 0.7089, 0.5034, 0.5786], ["O", 0.0631, 0.5785, 0.632], ["Al", 0.5399, 0.2364, 0.6895], ["Ta", 0.77, 0.0265, 0.6521], ["O", 0.2579, 0.2231, 0.4759], ["O", 0.8444, 0.1795, 0.6665], ["Al", 0.9338, 0.5476, 0.671], ["O", 0.5793, 0.5094, 0.465], ["O", 0.9774, 0.2269, 0.8546], ["O", 0.5367, 0.5488, 0.7418], ["O", 0.2697, 0.5661, 0.7514]]}, "definitions": "The barrier for holes is the channel's valence edge less the insulator's, and that for electrons is the insulator's conduction edge less the channel's. By our own rule, the glass's valence edge passes over one filled level for every 20 anions, which in oxides usually puts it 0.2 to 0.7 eV under the highest, and with nitrogen can put it further. Its conduction edge passes over up to as many empty levels that are spread over fewer than ten atoms.", "run_times": ["r²SCAN and HSE06 on the channel's crystal in our DFT code (8 atoms): 26 s on 16 vCPUs (Intel Xeon).", "melt, quench and vibrations of the glass with PET-MAD, 6 runs (119 atoms): 1,177 to 2,408 s each on 4 vCPUs (AMD EPYC, Intel Xeon).", "r²SCAN relaxation of the glass in our DFT code, 6 runs (119 atoms): 113 to 443 s each on 16 vCPUs (AMD EPYC, Intel Xeon).", "levels of the glass in our DFT code, once with HSE06 and twice with dielectric-dependent PBE0, 6 runs (119 atoms): 193 to 352 s each on 16 vCPUs (AMD EPYC, Intel Xeon).", "melt and quench of the insulator on the channel with PET-MAD, 10 runs (239 atoms): 694 to 1,886 s each on 16 vCPUs (AMD EPYC, Intel Xeon).", "r²SCAN relaxation of the stack in our DFT code, 10 runs (239 atoms): 108 to 415 s each on 16 vCPUs (AMD EPYC, Intel Xeon)."]}